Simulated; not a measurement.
{"formula": "BaS2", "space_group": "Immm", "property": "Bader charges", "method": {"name": "r²SCAN+rVV10, with Bader's analysis of the density", "program": "our DFT code", "known_error": "In our tests on over 100 crystals, our DFT code's and VASP's mean charges of an element differed by 0.01 e in the median, and by about 0.3 e at most, in perchlorates, where our DFT code's match a calculation with all the electrons."}, "notes": ["A Bader charge is not an oxidation state: in a salt it's usually smaller, and in an alloy it also counts how the atoms share the space.", "Our own script averages the atoms' charges, and gives any maximum of the density on a bond between two like atoms of a non-metal or metalloid to those atoms.", "The remaining notes are on the crystal's structure and ground state.", "The gap in r²SCAN+rVV10 is typically 20 to 30% too narrow, by our tests."], "structure": {"cell": {"a": 5.315, "b": 5.622, "c": 6.036}, "sites": [["Ba", "2a", 0, 0, 0], ["S", "4f", 0.3015, 0.5, 0]], "relaxed_in": "r²SCAN+rVV10", "starting_structure": "a calculated one from the Alexandria database"}, "values": {"mean_charges_e": {"Ba": 1.51, "S": -0.75}, "mean_basin_volumes_Å3": {"Ba": 27.4, "S": 30.9}}, "ground_state": {"method": "r²SCAN+rVV10", "program": "our DFT code", "energy_above_hull_meV_per_atom": 49, "magnetic_order": "none"}, "notes_on_the_results": {"notes": ["The remaining notes are on the crystal's structure and ground state.", "Another structure of this formula, a measured one (COD 2106695) in space group C2/c, lies 43 meV per atom below the crystal."]}, "run_times": {"this_property": ["Our DFT code, r²SCAN+rVV10 single point with Bader charges (3 atoms, 432 k-points): 8 s on 4 vCPUs (AMD EPYC)."]}}